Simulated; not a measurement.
{"formula": "CaPbCu2F8", "space_group": "I-4", "property": "magnetic ground state among collinear orders", "method": {"name": "r²SCAN+U (U = 3 eV on Cu)", "program": "dft", "known_error": "It can choose the wrong order, or give one to a crystal that really has none, and on three antiferromagnets of divalent Cu in our tests, r²SCAN with a U made the strongest coupling 1.3 to 1.9 times the measured one. Its competing phases and elements may have used any of our builds. Put on one zero, their energies agreed within 0.13 meV per atom in nine of ten, but about one magnetic run in fifty ended in another state."}, "notes": ["The moments are spins alone, and a site's is that within a sphere whose radius is about 0.4 of its atom's shortest bond.", "A label such as Cu1 counts that element's sites, in the structure's order.", "The values with spin–orbit coupling rest on a further run, with no atom moved and the spins started along c. All the others leave it out.", "In our tests on five chlorides and bromides, the gap in r²SCAN with a U was up to 1.5 eV too narrow. We have tested no fluoride, whose gap may be several eV too narrow.", "Where Cu is beyond divalent, the gap and the moments can be false: r²SCAN with a U gave both to LaCuO₃, whose films are paramagnetic metals (Wang et al., arXiv:2504.07369, 2025)."], "caution": "Some of these results are doubtful; see the notes after them.", "values": {"magnetic_order": "ferrimagnetic", "kind_of_order_is_decided_in_this_method": false, "net_moment_μB_per_formula_unit": 0.0, "site_moments_μB": {"Cu1": 0.79, "Cu2": -0.8, "F1": -0.04, "F2": 0.04}, "with_spin_orbit": {"sizes_of_spin_moments_μB": {"Cu": 0.79}}, "without_it_on_the_same_k_points": {"sizes_of_spin_moments_μB": {"Cu": 0.8}}, "list_of_orders": [{"order": "spins opposed in 1/4 of the Cu1–Cu2 pairs at 3.86 Å, half of the Cu1–Cu1 pairs at 5.57 Å and half of the Cu2–Cu2 pairs at 5.57 Å", "energy_meV_per_magnetic_atom": -0.3}, {"order": "the ground state's order (spins opposed in all of the Cu1–Cu2 pairs at 3.86 Å, none of the Cu1–Cu1 pairs at 5.57 Å and none of the Cu2–Cu2 pairs at 5.57 Å)", "energy_meV_per_magnetic_atom": -0.3}, {"order": "spins opposed in half of the Cu1–Cu2 pairs at 3.86 Å, all of the Cu1–Cu1 pairs at 5.57 Å and all of the Cu2–Cu2 pairs at 5.57 Å", "energy_meV_per_magnetic_atom": -0.3}, {"order": "parallel spins", "energy_meV_per_magnetic_atom": 0}]}, "structure": {"cell": {"a": 5.567, "c": 10.699}, "sites": [["Ca", "2a", 0, 0, 0], ["Pb", "2c", 0, 0.5, 0.25], ["Cu", "2b", 0, 0, 0.5], ["Cu", "2d", 0, 0.5, 0.75], ["F", "8g", 0.1257, 0.2077, 0.8124], ["F", "8g", 0.1624, 0.7194, 0.446]], "relaxed_in": "r²SCAN+U (U = 3 eV on Cu)", "starting_structure": "a calculated one from the Alexandria database"}, "ground_state": {"method": "r²SCAN+U", "program": "dft", "energy_above_hull_meV_per_atom": 77}, "notes_on_the_results": {"notes": ["By their coarse meshes of k-points, the list's energies can be several meV off.", "The lowest orders that were compared lie within 1 meV per magnetic atom of each other, so in this method the crystal would order only below about 10 K, if at all, unless other pairs of spins couple more strongly.", "The magnetic order is undecided, since the lowest states are too close to rank with confidence. One of them has a net moment of 2.0 μB per formula unit, and the values are for another. Its opposed Cu moments are equal, as in an antiferromagnet, and it counts as ferrimagnetic only because no symmetry relates their sites. Spins are opposed in all of the Cu1–Cu2 pairs at 3.86 Å and in none of the Cu1–Cu1 pairs at 5.57 Å.", "This is the lowest state found from eight collinear starts. The list's distances and energies, per Cu, are from rougher runs with fewer k-points, on the structure relaxed from parallel spins. With the full k-points, and relaxed only where that promised a gain, this state lies 0.3 meV per Cu below parallel spins. Relaxing this order promised next to no gain, so its structure is the one to which the parallel start relaxed. The gap depends on the order: in r²SCAN+U and on the same k-points, another state, with a net moment of 2.0 μB per formula unit, has a gap that is 0.06 eV narrower. The list leaves out further states, from −0.2 up.", "The electrons with a U may settle in several states, and this is the lowest that a search found in this cell."]}}